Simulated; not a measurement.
{"film": "amorphous In–Ga–Zn oxide (In:Ga:Zn = 1:2:1)", "defect": "one H in an oxygen vacancy", "method": "Plane-wave PAW DFT in VASP 6.6.1, with the potentials In_d, Ga_d_GW, Zn, O and H, at 450 eV, in a periodic amorphous cell of about 72 metal atoms, made self-consistent at the one k-point (¼, ¼, ¼). Each run begins with a rough one in PBEsol, which in a charged cell gives a BRMIX warning, as it starts from neutral atoms. Every run is a single point at a structure that r²SCAN relaxed in our DFT code, in a cell that a learned potential had quenched. A defect's structure is a minimum from a search about one site. It needn't be the lowest there, nor its charge the stable one. The cell has one defect for about 100 O, and a uniform background cancels any charge. Its O are matched to the perfect film's by the least movement, which also names any vacant site, and a distance from the defect is from the nearest of that site and its H. r²SCAN and LAK are meta-GGAs, and HSE06 is a screened hybrid. A shift is a core electron's binding energy, as XPS sees it, less its element's mean in the perfect cell. An initial-state shift has no hole, and is that of the depth of r²SCAN's 1s level, for the metals too. A shift with the hole comes from the cost in total energy of taking an electron from one atom's O 1s, In 3d, Ga 2p or Zn 2p shell and out of the cell, while the valence electrons relax, without spin, and the atoms and the other core electrons are held. That cost less the 1s level's depth is set against its mean over eight O, or two atoms of that metal, drawn at random from the perfect cell, and the difference is added to the initial-state shift. A defect's cell is aligned with the perfect one on the levels of the half of the atoms that lie furthest from the defect. The atoms described are any hydroxyl's O, the nearest metal to any H on metal and, where electrons are trapped, the nearby metal or pair of metals whose spheres gain most s electrons in r²SCAN. Beside an H, those must also match the metals that hold the electrons in our DFT code. If that leaves no O or no metal, the most changed one is added, which is that within 4 Å whose 1s level the defect moves most, up or down. In, Ga and Zn count as bonded to O within 2.65, 2.35 and 2.5 Å, and to H within 2.45, 2.2 and 2.25, and H to O within 1.3.", "film's_making": "The film is modelled by 8 cubic, periodic and stoichiometric cells of 171 atoms, with no surface and no hydrogen of their own. A learned potential cooled each from a melt, at 10 K/ps from 1,900 to 700 K, at no pressure. r²SCAN relaxed the cells to zero pressure, though a cube keeps a shear stress of about 1 GPa, and aged them: it put a vacancy (neutral, and +2) or a proton at each O, or a hydride beside each metal atom, relaxed, undid that and relaxed again, and kept any form that was over 0.04 eV lower with no O–O or metal–metal bond. A wider search can still find lower ones. A sputtered or ALD film isn't made so, and its structure may differ.", "known_errors": "An initial-state shift can have the wrong sign beside a defect: in our first 450 or so defects, r²SCAN's hole added 0.4 to 1.0 eV at a hydroxyl, and took 0.3 to 1.0 eV from a metal with trapped electrons, 0.2 ± 0.1 from a hydride's metal and 0.1 ± 0.2 from an O beside a vacancy. Beside a charged defect that was alone, with no free carriers, the shifts would be roughly 0.2 eV higher for each positive charge and lower for each negative one, which can be 100% of them, and that isn't added. The few drawn atoms leave the zero of the shifts with a hole unsure by about 0.04 eV, or 8% of a shift of 0.5 eV. In five defects' cells, a cutoff of 600 eV or four k-points moved r²SCAN's shifts by at most 0.01 eV, or 2% of their mean size. Between gases, such shifts were within about 5% of those of PySCF with all electrons, though each metal had only two or three gases. No larger cell was tried, and no second code has repeated a film.", "lab_check": "Against hydroxyls' measured O 1s shifts in eight crystalline hydroxides and oxyhydroxides, r²SCAN's were 14% (0.16 eV) off on average, mostly too small, which passes our bar of 25%. LAK's and HSE06's were 12% off. In amorphous InGaZnO₄, ZnGa₂O₄ and ZnAl₂O₄, seven separations of O 1s from a metal's line, less the same in that metal's own oxide, were 92% (0.23 eV) off in r²SCAN, which misses that bar, though the sources themselves scatter by 0.1 to 0.3 eV. The shifts of metal–metal bonds in GaSe and InSe had the right sign and were 33% too small, but are too few for a test. No shift at a vacancy or a hydride was checked.", "series": "XPS shifts: single H atoms in oxygen vacancies in amorphous In–Ga–Zn oxide (In:Ga:Zn = 1:2:1)", "cell": {"name": "cell 1, site 136", "atoms_with_no_defect": "In18 Ga36 Zn18 O99", "side_Å": 12.86, "film's_density_g/cm³": 5.66}, "charge": "+1", "hydrogen_is": "H on metal", "metals_about_the_vacant_site_in_the_perfect_film": "Ga3", "atoms_within_4_Å_of_the_defect_or_described_below,_by_their_numbers_in_this_cell,_xyz_in_Å": "the vacant site: 0.31 -0.22 -0.05; H 170: 0.00 0.00 0.00; Ga 45: -1.48 0.06 -0.63; Ga 43: 1.46 -1.43 -1.64; Ga 48: 2.29 0.09 1.13; Zn 61: -0.58 -0.15 2.31; O 93: 2.63 -1.23 -0.25; O 130: -2.27 -0.10 1.35; O 77: -0.13 -2.25 -1.70; O 138: 2.39 1.54 -0.29; O 148: -1.31 0.20 -2.48; O 151: 1.20 0.81 2.48; O 89: 0.16 -1.93 2.25; O 146: -2.32 1.80 -0.39; O 116: 1.65 0.11 -2.67; O 166: -2.74 -1.45 -0.66; Ga 19: 2.08 1.81 -2.11; Zn 59: -1.31 3.34 0.13; O 97: 2.94 -1.37 2.33; In 3: -1.66 -3.35 -0.76; O 133: 0.19 3.55 1.30; O 154: 0.57 2.82 -2.51; Zn 66: -1.00 1.90 -3.21; Ga 30: -3.47 1.39 1.09; O 105: -1.30 1.35 3.45; Ga 42: 1.87 -2.88 2.42; Ga 39: -3.41 -1.63 1.28", "atoms": [{"line": "O 1s of atom 116", "is": "the most changed O within 4 Å", "neighbours_(and_how_many_O_each_metal_has)": "Ga at 1.85 Å (4 O), Ga at 1.86 Å (4 O), Ga at 1.88 Å (5 O)", "from_the_defect_Å": 2.97, "in_the_perfect_film": "Ga at 1.83 Å (4 O), Ga at 1.87 Å (5 O), Ga at 1.88 Å (5 O)", "moved_from_there_Å": 0.1, "initial-state_shift_in_r²SCAN_eV": 0.14, "of_which_the_change_from_the_perfect_film_eV": 0.27, "shift_with_the_hole_eV": {"r²SCAN": 0.37, "LAK": 0.36, "HSE06": 0.37}}, {"line": "Ga 2p of atom 45", "is": "the nearest metal to an H on metal", "neighbours": "O at 1.86, 1.94, 1.97 and 2.14 Å; H at 1.61 Å; nearest metal Ga at 2.94 Å", "from_the_defect_Å": 1.61, "in_the_perfect_film": "O at 1.86, 1.88, 1.92, 1.98 and 2.06 Å; nearest metal Ga at 2.90 Å", "moved_from_there_Å": 0.04, "initial-state_shift_in_r²SCAN_eV": -0.13, "of_which_the_change_from_the_perfect_film_eV": 0.08, "shift_with_the_hole_eV": {"r²SCAN": -0.33, "LAK": -0.3, "HSE06": -0.37}}], "other_atoms_within_4_Å": {"columns": "the atom (and its neighbours), its distance from the defect in Å, its initial-state shift in r²SCAN, and the change in that from the perfect film, in eV", "rows": ["Ga 43 (4 O, was 5 O) 2.31 -0.06 0.15", "Ga 48 (5 O) 2.33 0.33 0.26", "Zn 61 (4 O) 2.39 0.16 0.24", "O 93 (Ga2Zn) 2.54 0.35 0.24", "O 130 (Ga3Zn) 2.64 -0.16 -0.11", "O 77 (In2Ga) 2.65 -0.07 0.18", "O 138 (Ga3) 2.74 -0.05 -0.02", "O 148 (InGaZn) 2.81 -0.75 -0.04", "O 151 (InGaZn2) 2.86 0.32 0.20", "O 89 (Ga2Zn) 2.87 -0.09 0.13", "O 146 (Ga2Zn) 2.96 0.24 0.02", "O 166 (InGa2Zn) 3.17 0.09 -0.03", "Ga 19 (4 O) 3.39 -0.02 0.15", "Zn 59 (4 O) 3.59 0.34 -0.01", "O 97 (Ga3, was Ga2Zn) 3.73 -0.35 0.21", "In 3 (6 O) 3.76 0.12 0.00", "O 133 (InGaZn) 3.78 0.10 0.07", "O 154 (Ga2Zn) 3.82 0.08 0.02", "Zn 66 (4 O) 3.86 -0.21 -0.02", "Ga 30 (5 O) 3.89 -0.01 -0.06", "O 105 (InGa2Zn) 3.93 -0.10 0.13", "Ga 42 (5 O) 3.95 -0.08 0.02", "Ga 39 (5 O, was 6 O) 3.99 0.23 -0.03"]}, "initial-state_shifts_in_r²SCAN_of_the_cell's_98_O": {"mean_change_from_the_perfect_film_of_the_14_within_4_Å_eV": 0.09, "greatest_eV": {"here": 0.73, "at_the_same_sites_in_the_perfect_film": 0.74}, "number_over_+0.8_eV": {"here": 0, "at_the_same_sites_in_the_perfect_film": 0}}, "rough_addition_to_the_shifts_beside_the_defect_if_it_were_alone,_with_no_background_or_free_carriers,_as_a_point_charge_in_the_film's_calculated_static_permittivity_eV": 0.21, "mean_seconds_for_one_hole_on_16_vCPUs,_with_the_last_two_starting_from_r²SCAN's_orbitals": {"the start in PBEsol": 307, "r²SCAN": 455, "LAK": 497, "HSE06": 3112}, "run_times": ["r²SCAN ground state, with core levels and field gradients, in VASP, 2 runs (171 atoms): 694 to 834 s each on 16 vCPUs (AMD EPYC, Intel Xeon).", "single points with a core hole in r²SCAN, then LAK, then HSE06, in VASP, 2 runs (171 atoms): 3,501 to 5,244 s each on 16 vCPUs (AMD EPYC, Intel Xeon).", "LAK ground state, with core levels and field gradients, in VASP (171 atoms): 745 s on 16 vCPUs (Intel Xeon).", "HSE06 ground state, with core levels and field gradients, in VASP (171 atoms): 2,792 s on 16 vCPUs (Intel Xeon)."]}